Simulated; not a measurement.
{"formula": "K3Dy2YO6", "space_group": "C2/m", "property": "orbital make-up of the electronic states", "method": {"name": "r²SCAN, with Löwdin's projections of the states", "program": "our DFT code", "known_error": "In our tests on 61 crystals, our DFT code and VASP agreed within 0.05 eV on a centre and 1 point on a share nine times in ten, but another choice of orbitals often changes a share by 10 to 60% of itself, and typically moves a centre by 0.1 eV, or by 0.3 for an early metal's d and 0.7 for a metal's p."}, "notes": ["Our DFT code projects the states on free atoms' orbitals, made orthogonal by Löwdin's method, and our own script averages over energy, so counts and shares are approximate.", "A shell's centre is the mean energy of the middle 80% of its filled states, over all its element's atoms, and its marks are the means around their 10% and 90% points. Its count includes its share of the bonds, so a formally empty shell has one too.", "What a shell has below the lowest energy that is counted, as in the 2s bands of N, O and F, is left out, so its count can be short.", "Energies are from the valence-band top, and states are counted down to −12 eV, or −17 for K 3p. A shell may have gaps between its marks, so its centre is a mean and needn't be a level. Weight in a distant band can pull a mark far out, and the centre too.", "The shares of the highest filled and the lowest empty state are means over any states that are degenerate with them. Those within 0.3 eV can differ, since a flatter band nearby can outweigh that state.", "The rest of the states lies in shells that aren't named, such as most elements' outer s, or in no orbital, as between the atoms. Most metals' empty p shells aren't projected on, so their neighbours' counts and shares take in part of that weight.", "The d shells of Dy and Y are wide enough to take in part of the neighbours' states, so their weight in the filled states can be too high.", "The remaining notes are on the crystal's structure and ground state.", "Dy is calculated as trivalent, with its 4f electrons held in the core, so their moment and levels are left out. Its PAW file is pslibrary's, regenerated with an added f projector that was set by agreement with VASP.", "The gap in r²SCAN is usually too narrow, but the 4f levels that are left out, above all Pr's and Tb's, can really lie inside a wide gap, and make the real one narrower still."], "values": {"filled_shells": {"K 3p": {"electrons_per_atom": 6.0, "centre_eV": -12.19, "lower_mark_eV": -12.6, "upper_mark_eV": -12.0}, "Dy 5d": {"electrons_per_atom": 1.3, "centre_eV": -1.61, "lower_mark_eV": -2.3, "upper_mark_eV": -0.8}, "Y 4d": {"electrons_per_atom": 1.2, "centre_eV": -1.57, "lower_mark_eV": -2.3, "upper_mark_eV": -0.7}, "O 2p": {"electrons_per_atom": 5.0, "centre_eV": -1.06, "lower_mark_eV": -2.0, "upper_mark_eV": -0.2}}, "shares_within_0.3_eV_of_the_valence_band_top_percent": {"O 2p": 95, "Dy 5d": 1, "the rest": 4}, "shares_within_0.3_eV_of_the_conduction_band_bottom_percent": {"Dy 5d": 41, "Y 4d": 21, "O 2p": 7, "the rest": 31}, "shares_of_the_highest_filled_state_percent": {"O 2p": 98, "the rest": 2}, "shares_of_the_lowest_empty_state_percent": {"Dy 5d": 41, "Y 4d": 21, "O 2p": 6, "the rest": 32}}, "structure": {"cell": {"a": 5.982, "b": 10.362, "c": 6.507, "beta": 107.85}, "sites": [["K", "2a", 0, 0, 0], ["K", "4g", 0, 0.3332, 0], ["Dy", "4h", 0, 0.1667, 0.5], ["Y", "2d", 0, 0.5, 0.5], ["O", "4i", 0.2286, 0, 0.6863], ["O", "8j", 0.2288, 0.3332, 0.6862]], "relaxed_in": "r²SCAN", "starting_structure": "a calculated one from the Alexandria database"}, "ground_state": {"method": "r²SCAN", "program": "our DFT code", "energy_above_hull_meV_per_atom": 0, "magnetic_order_without_4f_moments": "none"}, "notes_on_the_results": {"notes": ["The highest energy at which K 3p holds most of the states is −11.91 eV, and the next band begins 9.15 eV above that."]}, "run_times": {"this_property": ["Our DFT code, r²SCAN single point with density of states (12 atoms, 100 k-points, 1,089-point k-mesh for the density of states): 32 s on 16 vCPUs (Intel Xeon)."]}}